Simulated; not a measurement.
{"formula": "RbMgAuSe2", "space_group": "Cmme", "property": "relaxed structure and formation energy", "method": {"name": "r²SCAN+rVV10", "program": "dft"}, "notes": ["A learned potential took the relaxation's first steps, and DFT finished it. No distortion of lower symmetry was looked for, except any that an order of spins or orbitals brings, so the crystal may be unstable against one.", "The values with spin–orbit coupling rest on a further run, with no atom moved. All the others leave it out.", "The hull is built from a list of measured and predicted phases of these elements, in the same method. Most of those were relaxed by a learned potential and then loosely by DFT, which in a few left the potential's cell as it was.", "In our tests the cohesive energies of 22 transition metals missed by 0.4 eV per atom on average, and a compound carries its elements' errors in proportion.", "The formation energy is relative to bcc Rb, hcp Mg, fcc Au and trigonal Se.", "Our list of phases has no other structure of this formula, so none was compared.", "The gap in r²SCAN+rVV10 is typically 20 to 30% too narrow, by our tests.", "With spin–orbit coupling a gap in r²SCAN+rVV10 is usually too narrow, so it needn't be nearer the real one than the gap without."], "values": {"formation_energy_eV_per_atom": -1.086, "energy_above_hull_meV_per_atom": 0, "cohesive_energy_eV_per_atom": 3.46, "band_gap_eV": 2.43, "gap_is_direct": false, "least_direct_gap_eV": 2.45, "density_g_per_cm3": 5.59, "volume_Å3_per_atom": 27.6, "magnetic_order": "none", "formation_energy_with_spin_orbit_eV_per_atom": -1.076, "band_gap_with_spin_orbit_eV": 2.24, "least_direct_gap_with_spin_orbit_eV": 2.28, "dimensions_of_bonding": 3, "is_polar": false, "nearest_neighbours_Å": {"Au–Se": 2.44, "Mg–Se": 2.61, "Rb–Se": 3.5}, "neighbours": {"Rb": "8 Se (2 at 3.50, 2 at 3.64 and 4 at 3.77 Å) and 2 Au at 3.78 Å [distorted RbSe₈ cube]", "Mg": "4 Se at 2.61 Å [MgSe₄ tetrahedron, angles 102 to 124°]", "Au": "2 Se at 2.44 Å (180° apart)", "Se": "1 Au at 2.44 Å, 2 Mg at 2.61 Å and 4 Rb (1 at 3.50, 1 at 3.64 and 2 at 3.77 Å)"}, "shortest_distances_of_other_pairs_Å": {"Mg–Mg": 3.22, "Au–Au": 3.22, "Mg–Au": 3.42}, "lowest_mixture_of_other_formulas": [{"formula": "Rb2Mg3Se4", "space_group": "Ibam", "share_of_atoms": 0.6, "formation_energy_eV_per_atom": -1.493, "structure_is_by_analogy": true}, {"formula": "RbAuSe2", "space_group": "P4/mbm", "share_of_atoms": 0.267, "formation_energy_eV_per_atom": -0.691, "structure_is_by_analogy": true}, {"formula": "Au", "share_of_atoms": 0.133}], "energy_above_that_mixture_meV_per_atom": -6}, "structure": {"cell": {"a": 6.44, "b": 14.193, "c": 6.039}, "sites": [["Rb", "4g", 0, 0.25, 0.2835], ["Mg", "4a", 0.25, 0, 0], ["Au", "4d", 0, 0, 0.5], ["Se", "8m", 0, 0.1158, 0.7975]], "relaxed_in": "r²SCAN+rVV10", "before_relaxation": {"source": "a calculated one from the Alexandria database", "space_group": "Cmme", "cell": {"a": 6.594, "b": 14.464, "c": 6.183}, "sites": [["Rb", "4g", 0, 0.25, 0.2799], ["Mg", "4a", 0.25, 0, 0], ["Au", "4d", 0, 0, 0.5], ["Se", "8m", 0, 0.1131, 0.7986]]}}, "notes_on_the_results": {"notes": ["Through its 4 Se, Mg shares edges with 2 Mg. That count leaves out Rb and Au.", "The relaxed crystal is itself among the listed phases, one from Alexandria.", "No moments survive from a start with parallel spins.", "The band gap is indirect, from Γ to a point near k = (0, 0, 0.11). At their nearest, the two edges' k-points lie 0.11 Å⁻¹ apart. The least direct gap lies at a point near k = (0, 0, 0.09). Here k is in the reciprocal axes of the conventional cell."], "on_the_method": {"known_error": "On compounds with a large volume per atom in our tests, it missed measured formation enthalpies by 0.06 eV per atom and volumes by 1.7% on average. Its competing phases and elements may have used any of our builds. Put on one zero, their energies agreed within 0.13 meV per atom in nine of ten, but about one magnetic run in fifty ended in another state."}}, "run_times": {"relaxation_and_ground_state": ["The learned potential PET-MAD, first guess at the structure, which DFT may not use (10 atoms): 16 s on 4 vCPUs (Intel Xeon).", "r²SCAN+rVV10 single point, 3 runs (10 atoms): from 8 s (24 k-points) to 12 s (144 k-points) on 4 vCPUs, summing to 32 s.", "r²SCAN+rVV10 relaxation (10 atoms, 36 k-points, 5 steps): 15 s on 4 vCPUs (AMD EPYC).", "r²SCAN+rVV10 single point with band energies (10 atoms, 36 k-points, bands at 63 k-points): 6 s on 16 vCPUs (AMD EPYC).", "r²SCAN+rVV10 single point with band energies, 2 runs (10 atoms, 36 k-points): 10 s (bands at 13 k-points) and 12 s (bands at 15 k-points) on 4 vCPUs (AMD EPYC).", "r²SCAN+rVV10+SOC single point with band energies, 2 runs (10 atoms, 24 k-points): 7 s (bands at 10 k-points) and 8 s (with a search for the band edges over many further k-points) on 16 vCPUs (AMD EPYC).", "Together these used 11 vCPU-minutes."]}}